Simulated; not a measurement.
{"formula": "PdS2", "space_group": "C2/m", "property": "relaxed structure and formation energy", "method": {"name": "r²SCAN+rVV10", "program": "dft", "known_error": "On layered crystals in our tests, it missed measured formation enthalpies by 0.08 eV per atom and volumes by 1.9% on average. Its competing phases and elements may have used any of our builds. Put on one zero, their energies agreed within 0.13 meV per atom in nine of ten, but about one magnetic run in fifty ended in another state."}, "notes": ["A learned potential took the relaxation's first steps, and DFT finished it. No distortion of lower symmetry was looked for, except any that an order of spins or orbitals brings, so the crystal may be unstable against one.", "The hull is built from a list of measured and predicted phases of these elements, in the same method. Most of those were relaxed by a learned potential and then loosely by DFT, which in a few left the potential's cell as it was.", "In our tests the cohesive energies of 22 transition metals missed by 0.4 eV per atom on average, and a compound carries its elements' errors in proportion.", "A label such as Pd1 counts that element's sites, in the structure's order."], "caution": "Some of these results are doubtful; see the notes after them.", "values": {"formation_energy_eV_per_atom": -0.286, "energy_above_hull_meV_per_atom": 57, "cohesive_energy_eV_per_atom": 3.82, "band_gap_eV": 0.15, "gap_is_direct": false, "least_direct_gap_eV": 0.51, "density_g_per_cm3": 5.02, "volume_Å3_per_atom": 18.82, "magnetic_order": "none", "dimensions_of_bonding": 2, "is_polar": false, "nearest_neighbours_Å": {"S–S": 2.08, "Pd–S": 2.35}, "neighbours": {"Pd1": "6 S (4 at 2.35 and 2 at 3.18 Å) [PdS₄ square, angles 85 to 95°; 4 more S at 3.50 Å]", "Pd2": "6 S (4 at 2.35, 1 at 3.11 and 1 at 3.14 Å) [PdS₄ square, angles 85 to 95°; 4 more S at 3.48 to 3.52 Å]", "S1": "1 S at 2.10 Å and 3 Pd (2 at 2.35 and 1 at 3.18 Å)", "S2": "1 S at 2.10 Å and 3 Pd (2 at 2.35 and 1 at 3.11 Å)", "S3": "1 S at 2.08 Å and 3 Pd (2 at 2.35 and 1 at 3.14 Å)"}, "shortest_distances_of_other_pairs_Å": {"Pd–Pd": 3.47}, "lowest_mixture_of_other_formulas": [{"formula": "PdS", "space_group": "P4_2/m", "share_of_atoms": 0.667, "formation_energy_eV_per_atom": -0.469, "structure_is_from": "the Materials Project"}, {"formula": "S", "share_of_atoms": 0.333}], "energy_above_that_mixture_meV_per_atom": 27}, "measured": ["Measured on PdS2 (Pbca): band gap 0.7 eV.", "Measured on PdS2 (Pbca): band gap 0.8 eV (powder, upper end of quoted experimental range 0.7-0.8 eV).", "Measured on PdS2 (phase not stated): density 4.92 g/cm³ (phase prepared at 63 kbar, 1450 C, pycnometry).", "Measured on PdS2 (orthorhombic, Pbca): density 4.71 g/cm³.", "Measured on PdS2 (Pbca): density 4.75 g/cm³.", "Measured on PdS2 (Pbca): formation enthalpy -19.4 kcal/mol (298 K).", "Measured on PdS2 (Pbca): formation enthalpy -18.7 kcal/mol (298 K).", "Measured on PdS2 (Pbca): formation enthalpy -78.21 kJ/mol, or -0.2702 eV/atom (298 K, experimental value quoted from the compilation of Kubaschewski et al.).", "Measured on PdS2 (Pbca): volume 18.99 Å³/atom (diffraction)."], "structure": {"cell": {"a": 22.375, "b": 3.468, "c": 4.369, "beta": 92.12}, "sites": [["Pd", "2a", 0, 0, 0], ["Pd", "4i", 0.3317, 0, 0.4786], ["S", "4i", 0.1375, 0, 0.8437], ["S", "4i", 0.2013, 0, 0.2077], ["S", "4i", 0.4685, 0, 0.6698]], "relaxed_in": "r²SCAN+rVV10", "before_relaxation": {"source": "a calculated one from the Alexandria database", "space_group": "C2/m", "cell": {"a": 24.535, "b": 3.51, "c": 4.364, "beta": 92.14}, "sites": [["Pd", "2a", 0, 0, 0], ["Pd", "4i", 0.3316, 0, 0.4699], ["S", "4i", 0.1397, 0, 0.8491], ["S", "4i", 0.198, 0, 0.2143], ["S", "4i", 0.471, 0, 0.6705]]}}, "notes_on_the_results": {"notes": ["With a gap as narrow as this crystal's, r²SCAN+rVV10 can put the wrong valley lowest, as it does in Ge.", "Through its 6 S, Pd1 shares edges with 2 Pd, and corners with 8 Pd (Pd–S–Pd 116°). Through its 6 S, Pd2 shares edges with 4 Pd, and corners with 4 Pd (Pd–S–Pd 116°).", "The strongest bonds, judged by their lengths, form layers, and the shortest contact between those is Pd–S at 3.11 Å.", "The formation energy is relative to fcc Pd (ferromagnetic in r²SCAN+rVV10, unlike the real metal; the moments lower that metal by about 10 meV per Pd atom) and orthorhombic S₈.", "The crystal lies 57 meV per atom above another structure of this formula, a measured one (COD 2310589) in space group Pbca. That structure has a formation energy of −0.343 eV per atom and 19.1 Å³ per atom, and is listed with 12 atoms in its primitive cell. On its own mesh of k-points, that structure's gap is 0.1 eV in r²SCAN+rVV10 (a full calculation, which looks between those k-points, may find it up to 1 eV narrower, or closed).", "No moments survive from a start with parallel spins.", "The band gap is indirect, from a point near k = (0.5, 0, −0.33) to a point near k = (1, 0.37, 0). The least direct gap lies at a point near k = (0.67, 0, −0.47). Here k is in the reciprocal axes of the conventional cell.", "In r²SCAN+rVV10, a gap as narrow as this crystal's is often half the real one, or less."]}, "run_times": {"relaxation_and_ground_state": ["The learned potential PET-MAD, first guess at the structure, which DFT may not use (9 atoms): 12 s on 4 vCPUs (AMD EPYC).", "r²SCAN+rVV10 single point, 3 runs (9 atoms): from 10 s (80 k-points, light settings) to 12 s (80 k-points, spin-polarised, light settings) on 4 vCPUs (AMD EPYC), summing to 34 s.", "r²SCAN+rVV10 single point (9 atoms, 384 k-points): 10 s on 16 vCPUs (AMD EPYC).", "r²SCAN+rVV10 relaxation, 3 runs (9 atoms): from 6 s (120 k-points, 2 steps) to 13 s (120 k-points, 9 steps) on 16 vCPUs (AMD EPYC), summing to 27 s.", "r²SCAN+rVV10 single point with band energies, 2 runs (9 atoms, 144 k-points): 9 s (bands at 216 k-points) and 9 s (bands at 59 k-points) on 16 vCPUs (AMD EPYC).", "r²SCAN+rVV10 single point with band energies (9 atoms, 144 k-points, bands at 15 k-points): 11 s on 4 vCPUs (AMD EPYC).", "Together these used 18 vCPU-minutes."]}}